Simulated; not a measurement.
{"material": "amorphous Al₅₇Hf₄₃ oxynitride with 50% N", "nominal_atomic_percent": {"Al": 24.03, "Hf": 18.13, "N": 28.92, "O": 28.92}, "how_its_cells_were_made": "The learned potential PET-MAD-S 1.6 cooled 6 melts of about 100 atoms (starting temperature 4100 to 4500 K) at 90 to 290 K/ps, with its pressure corrected to DFT's, to 45% of their starting temperature, and then to 300 K in a few ps. VASP, in r²SCAN+rVV10 without spin, then relaxed each glass's atoms and volume at 0 K. Springs kept the hot anions from pairing. So fast a quench leaves more disorder than a real glass has, and the composition may really crystallise or unmix.", "cell": "Number 6 of 6. One cell's values scatter about the glass's.", "atoms_in_the_cell": {"Al": 24, "Hf": 19, "N": 30, "O": 29}, "structure": {"method": "A learned potential's quench, last relaxed in r²SCAN+rVV10 by our DFT code.", "cubic_cell_side_angstrom": 10.681, "positions_angstrom": {"Al": [[2.86, 5.4, 7.43], [6.99, 6.01, 7.99], [7.32, 0.38, 7.84], [7.38, 9.16, 10.26], [9.48, 7.76, 8.29], [1.25, 0.85, 2.72], [0.31, 9.16, 4.4], [3.53, 9.55, 8.94], [9.98, 0.34, 6.77], [5.82, 8.47, 7.27], [6.79, 9.93, 2.21], [7.9, 9.69, 4.92], [3.32, 2.45, 4.62], [4.38, 10.64, 2.66], [6.17, 7.62, 3.23], [0.69, 9.95, 8.64], [8.48, 3.59, 9.54], [8.1, 4.44, 2.98], [0.15, 1.41, 9.84], [10.61, 5.01, 7.58], [2.62, 8.48, 6.67], [1.55, 7.25, 9.43], [9.2, 1.01, 3.78], [1.86, 6.88, 4.68]], "Hf": [[2.46, 8.76, 1.45], [8.25, 6.49, 0.48], [2.9, 4.45, 10.62], [5.2, 7.31, 10.61], [10.47, 3.34, 1.09], [3.71, 5.42, 2.98], [2.32, 2.24, 8.02], [5.4, 3.11, 8.1], [5.58, 5.08, 5.44], [0.39, 3.74, 4.31], [7.43, 1.48, 0.48], [10.03, 9.03, 0.9], [4.85, 0.49, 6.16], [8.28, 3.37, 6.25], [6.14, 2.13, 3.54], [3.5, 1.49, 0.32], [0.6, 6.3, 2.26], [8.8, 6.57, 5.18], [6.0, 4.3, 0.73]], "N": [[3.78, 8.75, 10.57], [7.63, 4.85, 4.73], [2.44, 7.33, 2.88], [1.78, 5.15, 3.89], [5.64, 0.72, 1.52], [3.47, 1.88, 6.43], [1.94, 8.74, 8.41], [6.61, 8.16, 1.16], [4.23, 9.41, 7.12], [2.76, 0.2, 1.85], [7.29, 3.01, 2.06], [9.95, 4.55, 2.76], [7.66, 8.01, 4.26], [1.66, 2.14, 3.96], [2.49, 6.73, 6.33], [6.67, 5.84, 9.88], [8.47, 6.83, 7.15], [4.59, 3.71, 4.05], [5.07, 6.42, 3.99], [9.73, 10.34, 5.05], [0.99, 7.75, 0.47], [1.5, 2.39, 0.08], [9.32, 2.18, 10.45], [8.91, 8.14, 10.01], [6.68, 2.99, 9.91], [7.46, 0.33, 3.65], [6.83, 4.31, 7.33], [4.33, 5.7, 0.93], [0.58, 1.02, 8.01], [3.73, 3.15, 9.3]], "O": [[5.29, 9.23, 3.15], [7.16, 5.59, 1.97], [7.43, 0.08, 9.53], [1.18, 4.93, 0.89], [6.94, 9.8, 6.55], [0.15, 6.53, 8.52], [9.35, 2.48, 4.72], [4.43, 0.94, 4.14], [1.83, 9.13, 5.24], [10.26, 1.52, 2.36], [5.76, 1.15, 7.82], [10.15, 4.81, 5.87], [5.76, 6.78, 6.91], [6.51, 2.22, 5.53], [9.22, 4.77, 0.01], [8.57, 1.34, 7.15], [0.01, 7.36, 4.44], [9.93, 9.42, 7.72], [9.5, 7.32, 1.92], [2.81, 5.97, 9.18], [4.16, 3.21, 1.19], [1.51, 4.14, 7.62], [9.37, 3.86, 8.07], [3.21, 0.58, 9.2], [0.28, 10.37, 10.32], [0.52, 9.72, 2.68], [6.19, 8.48, 9.01], [8.25, 10.19, 1.11], [4.25, 4.47, 6.95]]}}, "density": {"method": "The volume that VASP's r²SCAN+rVV10 gave after the learned potential's quench.", "known_error": "It was 4% from the measured density (root mean square) in 45 oxide glasses and dense films.", "g_per_cm3": 6.71}, "thermal_conductivity": {"method": "Calculated by the harmonic theory of Allen and Feldman, in r²SCAN+rVV10 without spin, by our plane-wave PAW DFT code. That relaxed the cell's atoms again at its volume, to 0.003 eV/Å, and found its force constants by perturbation theory, at 500 eV and Γ. They were interpolated to 4×4×4 wavevectors, with the long-ranged forces of the Born charges. A mode's diffusivity sums its couplings to the others by the heat flux, and we gave that sum's delta function a Gaussian's standard deviation of 1.3 meV, which is four spacings of the lower half of the modes. The modes have Bose–Einstein statistics, and the structure is frozen at every temperature. Anharmonicity, the long free paths of sound waves, any electrons' heat and a film's interfaces are left out.", "known_error": "It usually reads low, and it failed its check on films. For about 55 bulk oxide glasses at room temperature, it gave a median 0.8 of the measured value, and 0.65 to 1.1 for eight in ten. About a quarter of those were measured as diffusivities, which we multiplied by our own heat capacities. For 19 oxide and nitride films the median was 0.8 too, but that range was 0.5 to 1.6, and it predicted the changes between one laboratory's films no better than assuming none. In–Zn and In–Ga–Zn oxides read 0.45 to 0.75, and no oxide of Hf or Zr could be checked. Other temperatures are nearly unchecked, and the cold values can be much lower still, as Si₃N₄'s was at 100 K.", "at_300_k_w_per_m_k": 0.785, "along_x_y_and_z_at_300_k_w_per_m_k": [0.824, 0.791, 0.74], "by_temperature_w_per_m_k": {"100 K": 0.337, "150 K": 0.492, "200 K": 0.617, "250 K": 0.713, "300 K": 0.785, "400 K": 0.88, "500 K": 0.934, "600 K": 0.968}}, "dielectric_response": {"method": "Perturbation theory in r²SCAN+rVV10 by our DFT code, on a shifted 2×2×2 mesh, with the ions' part from the harmonic modes at Γ. One soft mode can dominate that part in a cell.", "known_error": "These weren't themselves checked against measurements. In 356 oxide cells both constants were a median 2% above those of a method in VASP, whose static constant erred by about 25% against measured oxides. That one was 1.6 to 1.8 times too high for five of nine films with much La or Zr, and only 0.4 to 0.6 of the four highest measured constants, those of Nb₂O₅, SrTa₂O₆, LaLuO₃ and a bismuth borate.", "electronic_dielectric_constant": 4.74, "static_dielectric_constant": 19.4, "mean_born_charges_e": {"Al": 2.85, "Hf": 4.54, "N": -2.85, "O": -2.38}}, "notes_on_the_results": {"remarks": ["1 of the 6 melts showed Bragg peaks at first, and ended amorphous only when cooled again, faster."]}, "run_times": ["r²SCAN+rVV10 relaxation, perturbation theory with a field and Allen–Feldman sums in our DFT code (102 atoms): 718 s on 16 vCPUs (AMD EPYC)."]}